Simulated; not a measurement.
{"material": "amorphous SiO₂/largely crystalline HfO₂ with an oxide layer of 75% Zr and 25% Gd", "family": "dipole layers between amorphous silica and largely crystalline hafnia", "design": {"dopant": "Gd", "codopant": "Zr", "share": 75}, "added_cations_1e14_per_cm2": {"Gd": 1.81, "Zr": 5.44}, "method": "Learned potentials made this structure. NEP89 quenched the two films, and PET-MAD relaxed them, and then, with every mass set to 25 u, melted the middle of the stack at 5000 K, held it at 3200 K for 4.5 ps, cooled it to 1400 K in 9 ps and then to 100 K, and relaxed it. r²SCAN in VASP at 420 eV (PAW, Γ point, dipole correction) then relaxed it for up to 12 steps, towards 0.12 eV/Å. Atoms tagged 0 stayed where the potentials put them, and those tagged 2 moved as one body. A threshold shift is the vacuum step of a blank, which is the same stack with a layer of HfO₂, less this stack's. The learned potential is poor for open 4f shells, so it melted Y in place of Gd, and only the DFT relaxation tells the two apart. There Gd is trivalent, with its 4f electrons held in the core, so their levels are left out of the gap. Our DFT code has no PAW file of Eu, Gd or Yb with 4f in the core, so VASP calculated these cells. The undoped ones are our DFT code's.", "check_against_measurements": "This method missed its check: for six elements, differences between mean shifts were 0.32 V off, where 0.25 was allowed and predicting no change gives 0.44. That supports a large change's direction, and not its size. The other quantities are unchecked. Measured with Gd alone, in other stacks: about −0.35 V from a cap of unknown dose, though +0.11 V without the gate's silicon overlayer (Caraveo-Frescas et al., Applied Physics Letters, 2012). No measured shift was compared for Zr.", "limits": "There is no silicon channel, gate metal or fixed charge, and the layer was put at the interface by hand. The potentials have no explicit long-range electrostatics. PET-MAD's energies favour large dipoles more than r²SCAN's do, so it probably exaggerates differences between layers. The slab's free faces can set its gap. The melt's height is fixed by an assumed volume for each oxide, which the added thickness mostly repeats.", "note": "This is one small glass. Its step scatters from glass to glass by 0.6 to 1.2 V, depending on the layer, so only the mean of many is a prediction. A state's shares are of its weight inside VASP's PAW spheres, and another division would give other shares.", "zero_of_the_shifts": "The blank only adds HfO₂ to HfO₂, which should shift nothing, yet its vacuum step lies 0.26 ± 0.05 V from that of the stack with no layer, for an unknown cause. So the zero of these shifts is unsure by about that much, and those from the blank were mostly more negative than the measured ones. This layer's mean shift is negative from the blank and positive from the stack with no layer, so the calculation doesn't show which way it moves a threshold.", "threshold_shift_of_all_cells_V": {"mean": -0.094, "standard_error": 0.072, "cells": 128, "mean_from_the_stack_with_no_layer": 0.171}, "r2SCAN": {"vacuum_step_hafnia_less_silica_eV": -0.419, "slab_gap_eV": 4.424, "highest_filled_state_shares": {"O": 0.92, "Si": 0.0, "Hf": 0.07, "Zr": 0.0, "Gd": 0.0}, "lowest_empty_state_shares": {"O": 0.18, "Si": 0.05, "Hf": 0.63, "Zr": 0.1, "Gd": 0.04}, "threshold_shift_V": -1.166, "largest_force_left_eV_per_angstrom": 0.097, "dopants": {"Gd": {"effective_coordination_number": 5.83, "oxygen_bond_angstrom": 2.289, "share_of_its_oxygens_on_Si": 0.92, "share_of_its_oxygens_on_Hf": 0.15}, "Zr": {"effective_coordination_number": 5.03, "oxygen_bond_angstrom": 2.076, "share_of_its_oxygens_on_Si": 0.58, "share_of_its_oxygens_on_Hf": 0.35}}, "Si_O_Si_bridges": 39, "oxygens_on_one_Si": 18, "O_O_bonds": 0}, "structure_from_the_learned_potentials": {"cell_angstrom": [10.5, 10.5, 29.0], "elements": "O O Si O O O O Si O O O Si O O O Si O Si Si O O O O O O O Si O Si Si O O O Si O O Si O Si O Si O O O O Si O O Si O Si O O O O Si O O Si O O Si Si O O Si Si O Si Si O O O Hf O Hf O Hf Hf Hf Hf Hf O O O O O Hf O O O O O O O Hf O Hf O Hf O Hf O O Hf O Hf O Hf O O O Hf O O O O Hf O O O O O Hf O Hf Hf O O O Hf O Hf O O O O Hf O Hf O O O O Zr Gd Zr Zr O O O O O O O Zr Zr Gd O O O O O O Zr O O", "tags": "01110110011110011111010011011001010100000110011000001100011110110000110111122212122222121112121122212221112212111122212212121121121111112222212111111111111111111111111", "positions_angstrom": [[8.967, 6.445, 8.132], [9.292, 2.199, 15.741], [1.096, 3.057, 11.802], [4.955, 7.054, 9.546], [9.405, 0.626, 8.018], [7.537, 3.427, 11.662], [9.111, 5.045, 10.242], [9.169, 3.607, 6.263], [5.308, 5.463, 5.304], [3.133, 7.446, 15.64], [7.135, 8.945, 12.474], [8.244, 6.022, 14.45], [3.979, 7.83, 11.731], [7.286, 8.563, 7.896], [1.901, 3.538, 7.545], [9.996, 8.491, 13.937], [8.802, 7.532, 14.514], [2.03, 4.328, 8.964], [9.833, 10.239, 9.328], [2.966, 9.141, 9.514], [4.008, 9.13, 7.385], [3.618, 4.762, 9.163], [6.119, 5.39, 7.737], [0.86, 5.498, 8.805], [3.142, 0.837, 11.022], [7.178, 0.542, 15.096], [3.455, 10.267, 8.38], [8.194, 5.719, 12.746], [1.655, 0.24, 11.361], [6.698, 5.622, 6.185], [3.082, 10.198, 5.223], [8.688, 10.321, 10.511], [2.336, 0.606, 7.556], [8.372, 9.065, 11.501], [7.866, 4.524, 5.838], [0.784, 10.497, 9.978], [9.377, 0.523, 6.391], [7.292, 7.122, 5.829], [1.704, 3.716, 5.942], [3.676, 7.601, 5.089], [1.979, 0.696, 5.962], [1.882, 9.551, 12.407], [3.817, 2.397, 16.662], [3.804, 6.419, 7.269], [4.608, 0.813, 8.903], [4.25, 5.508, 13.25], [5.265, 9.586, 10.545], [8.884, 2.026, 5.939], [8.414, 7.812, 8.806], [9.402, 3.874, 7.848], [4.685, 5.792, 8.46], [0.396, 0.261, 5.814], [1.587, 3.489, 10.296], [2.062, 3.53, 12.995], [2.661, 4.949, 5.379], [9.754, 5.168, 8.753], [0.123, 4.007, 5.581], [10.216, 3.96, 12.213], [7.687, 2.045, 15.474], [5.218, 5.023, 12.025], [7.95, 7.774, 10.387], [7.172, 8.71, 6.262], [8.702, 4.461, 11.699], [5.569, 1.682, 11.384], [8.358, 9.813, 5.893], [4.127, 9.036, 5.768], [3.829, 6.07, 5.686], [2.122, 2.226, 5.386], [4.187, 8.385, 10.252], [4.709, 0.664, 10.554], [5.762, 9.239, 5.596], [9.778, 8.699, 8.816], [4.418, 4.225, 14.2], [7.239, 3.036, 18.72], [5.121, 2.394, 19.259], [3.827, 9.435, 22.376], [0.326, 5.554, 23.856], [2.074, 1.598, 23.479], [2.152, 6.266, 16.889], [7.323, 4.191, 22.386], [5.853, 5.898, 19.702], [2.076, 6.851, 23.484], [9.065, 5.601, 21.904], [7.327, 7.999, 23.911], [9.063, 0.35, 21.893], [0.325, 7.996, 23.907], [3.891, 9.624, 20.201], [0.325, 4.188, 22.381], [7.044, 9.48, 20.125], [8.648, 9.661, 17.965], [7.346, 1.402, 19.841], [5.578, 8.32, 22.095], [3.969, 5.044, 20.071], [2.074, 5.6, 21.901], [2.174, 4.325, 18.47], [1.857, 5.862, 19.869], [7.322, 2.746, 23.909], [7.324, 9.437, 22.376], [9.072, 3.074, 22.092], [9.248, 5.698, 19.613], [9.074, 8.321, 22.092], [0.324, 9.436, 22.378], [7.319, 0.304, 23.85], [0.192, 5.818, 17.682], [6.927, 8.682, 18.146], [0.305, 9.669, 20.216], [9.071, 1.6, 23.478], [5.573, 3.074, 22.095], [2.036, 9.717, 19.226], [5.576, 5.603, 21.902], [5.572, 10.299, 17.887], [0.197, 6.858, 20.208], [10.178, 4.115, 16.598], [4.746, 1.668, 14.164], [3.826, 0.301, 23.849], [2.076, 3.071, 22.09], [0.325, 2.744, 23.902], [8.968, 0.047, 19.713], [5.572, 0.351, 21.891], [3.825, 7.995, 23.906], [7.393, 4.515, 20.282], [2.075, 8.321, 22.092], [6.207, 8.601, 16.149], [5.576, 6.85, 23.489], [5.947, 4.59, 18.21], [4.092, 3.706, 18.112], [5.573, 1.597, 23.479], [0.797, 2.53, 17.165], [5.404, 7.218, 18.205], [0.317, 0.303, 23.849], [5.427, 0.493, 19.78], [2.404, 1.218, 19.29], [1.051, 2.586, 19.132], [9.719, 8.694, 12.324], [9.823, 1.712, 19.215], [0.378, 4.255, 20.264], [7.322, 5.554, 23.866], [9.074, 6.851, 23.488], [3.822, 2.743, 23.908], [3.825, 4.187, 22.383], [2.072, 0.348, 21.896], [8.872, 4.15, 18.147], [3.825, 5.553, 23.858], [7.724, 6.949, 19.21], [3.138, 2.623, 14.821], [6.206, 7.134, 11.887], [5.386, 0.043, 15.685], [0.365, 0.643, 16.074], [0.788, 1.502, 11.95], [2.768, 6.1, 13.062], [0.873, 7.599, 14.053], [10.087, 9.822, 14.795], [7.228, 3.041, 14.29], [1.745, 1.223, 14.874], [2.38, 7.379, 18.626], [5.873, 3.031, 12.857], [5.233, 6.823, 16.043], [0.854, 5.372, 13.684], [4.173, 9.563, 14.491], [9.43, 5.022, 14.918], [4.995, 6.866, 13.855], [1.499, 4.702, 15.61], [6.937, 2.354, 16.883], [6.921, 5.884, 15.325], [2.962, 8.279, 13.598], [1.35, 10.019, 17.405], [3.946, 5.372, 16.864]]}, "structure_after_r2SCAN": {"cell_angstrom": [10.5, 10.5, 29.0], "elements": "O O Si O O O O Si O O O Si O O O Si O Si Si O O O O O O O Si O Si Si O O O Si O O Si O Si O Si O O O O Si O O Si O Si O O O O Si O O Si O O Si Si O O Si Si O Si Si O O O Hf O Hf O Hf Hf Hf Hf Hf O O O O O Hf O O O O O O O Hf O Hf O Hf O Hf O O Hf O Hf O Hf O O O Hf O O O O Hf O O O O O Hf O Hf Hf O O O Hf O Hf O O O O Hf O Hf O O O O Zr Gd Zr Zr O O O O O O O Zr Zr Gd O O O O O O Zr O O", "tags": "01110110011110011111010011011001010100000110011000001100011110110000110111122212122222121112121122212221112212111122212212121121121111112222212111111111111111111111111", "positions_angstrom": [[8.967, 6.445, 8.132], [9.478, 2.03, 15.638], [1.161, 2.923, 11.751], [4.999, 7.045, 9.515], [9.405, 0.626, 8.018], [7.655, 3.261, 11.596], [9.135, 5.025, 10.24], [9.169, 3.607, 6.263], [5.308, 5.463, 5.304], [3.247, 7.259, 15.558], [7.208, 8.925, 12.488], [8.36, 5.848, 14.411], [4.093, 7.795, 11.712], [7.286, 8.563, 7.896], [1.901, 3.538, 7.545], [10.107, 8.36, 13.894], [8.948, 7.35, 14.457], [2.029, 4.318, 8.962], [9.869, 10.225, 9.311], [3.015, 9.118, 9.519], [4.008, 9.13, 7.385], [3.608, 4.774, 9.163], [6.119, 5.39, 7.737], [0.86, 5.498, 8.805], [3.191, 0.775, 11.026], [7.383, 0.377, 14.917], [3.455, 10.267, 8.38], [8.284, 5.567, 12.719], [1.712, 0.127, 11.328], [6.698, 5.622, 6.185], [3.082, 10.198, 5.223], [8.762, 10.304, 10.528], [2.336, 0.606, 7.556], [8.444, 9.049, 11.515], [7.866, 4.524, 5.838], [0.846, 10.425, 9.926], [9.377, 0.523, 6.391], [7.292, 7.122, 5.829], [1.704, 3.716, 5.942], [3.676, 7.601, 5.089], [1.979, 0.696, 5.962], [1.961, 9.428, 12.353], [3.951, 2.254, 16.582], [3.804, 6.419, 7.269], [4.608, 0.813, 8.903], [4.359, 5.36, 13.165], [5.342, 9.564, 10.494], [8.884, 2.026, 5.939], [8.414, 7.812, 8.806], [9.402, 3.874, 7.848], [4.685, 5.792, 8.46], [0.396, 0.261, 5.814], [1.611, 3.407, 10.246], [2.158, 3.374, 12.922], [2.661, 4.949, 5.379], [9.754, 5.168, 8.753], [0.123, 4.007, 5.581], [10.294, 3.832, 12.143], [7.877, 1.866, 15.358], [5.356, 4.903, 11.953], [8.001, 7.773, 10.386], [7.172, 8.71, 6.262], [8.782, 4.333, 11.663], [5.635, 1.632, 11.343], [8.358, 9.813, 5.893], [4.127, 9.036, 5.768], [3.829, 6.07, 5.686], [2.122, 2.226, 5.386], [4.256, 8.369, 10.235], [4.754, 0.625, 10.538], [5.762, 9.239, 5.596], [9.776, 8.7, 8.766], [4.518, 4.068, 14.105], [7.402, 2.854, 18.591], [5.313, 2.194, 19.108], [4.004, 9.261, 22.232], [0.503, 5.38, 23.712], [2.251, 1.425, 23.335], [2.297, 6.056, 16.802], [7.5, 4.017, 22.242], [6.045, 5.702, 19.574], [2.252, 6.677, 23.34], [9.242, 5.428, 21.76], [7.504, 7.825, 23.767], [9.24, 0.177, 21.749], [0.502, 7.823, 23.763], [4.075, 9.471, 20.071], [0.502, 4.014, 22.237], [7.236, 9.302, 19.995], [8.833, 9.471, 17.852], [7.535, 1.224, 19.706], [5.755, 8.147, 21.951], [4.162, 4.82, 19.933], [2.251, 5.426, 21.757], [2.331, 4.157, 18.352], [2.019, 5.684, 19.754], [7.5, 2.572, 23.765], [7.502, 9.263, 22.232], [9.248, 2.901, 21.948], [9.425, 5.506, 19.481], [9.251, 8.147, 21.948], [0.501, 9.262, 22.234], [7.496, 0.13, 23.706], [0.346, 5.616, 17.571], [7.131, 8.487, 18.033], [0.476, 9.5, 20.094], [9.248, 1.426, 23.334], [5.75, 2.9, 21.951], [2.219, 9.6, 19.154], [5.753, 5.429, 21.758], [5.781, 10.115, 17.77], [0.363, 6.664, 20.071], [10.336, 3.92, 16.487], [4.918, 1.526, 14.122], [4.003, 0.127, 23.705], [2.254, 2.898, 21.946], [0.502, 2.57, 23.758], [9.151, -0.126, 19.586], [5.749, 0.178, 21.747], [4.002, 7.822, 23.762], [7.571, 4.329, 20.148], [2.252, 8.148, 21.948], [6.408, 8.42, 16.056], [5.754, 6.676, 23.345], [6.123, 4.402, 18.084], [4.262, 3.547, 18.03], [5.75, 1.423, 23.335], [0.999, 2.365, 17.04], [5.584, 7.045, 18.11], [0.494, 0.13, 23.705], [5.639, 0.314, 19.653], [2.557, 1.084, 19.195], [1.206, 2.432, 18.999], [9.793, 8.61, 12.295], [10.008, 1.508, 19.024], [0.534, 4.074, 20.137], [7.499, 5.38, 23.722], [9.251, 6.678, 23.344], [3.999, 2.57, 23.764], [4.002, 4.014, 22.239], [2.249, 0.175, 21.752], [9.044, 3.938, 18.026], [4.002, 5.38, 23.714], [7.899, 6.749, 19.074], [3.262, 2.449, 14.753], [6.308, 7.07, 11.873], [5.613, -0.124, 15.592], [0.545, 0.473, 16.019], [0.813, 1.376, 11.901], [2.895, 5.975, 12.936], [0.998, 7.492, 13.983], [10.182, 9.674, 14.775], [7.406, 2.925, 14.232], [1.915, 1.004, 14.77], [2.559, 7.162, 18.513], [6.011, 2.916, 12.83], [5.35, 6.68, 15.973], [0.963, 5.264, 13.593], [4.336, 9.393, 14.441], [9.54, 4.842, 14.869], [5.102, 6.705, 13.799], [1.644, 4.518, 15.498], [7.117, 2.109, 16.776], [7.029, 5.718, 15.268], [3.076, 8.163, 13.556], [1.554, 9.844, 17.327], [4.104, 5.194, 16.768]]}, "run_times": ["melt and quench of 2 cells with the learned potential PET-MAD, 64 runs (167 atoms): 2,199 to 8,080 s each on 4 vCPUs (AMD EPYC, Intel Xeon).", "r²SCAN relaxation in VASP, 128 runs (167 atoms): 835 to 5,429 s each on 16 vCPUs (AMD EPYC, Intel Xeon).", "HSE06 single point in VASP, 4 runs (167 atoms): 1,705 to 3,071 s each on 16 vCPUs (AMD EPYC, Intel Xeon)."]}